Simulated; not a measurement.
{"formula": "K2MgH4", "space_group": "I4/mmm", "property": "point defect", "of": {"defect": "K vacancy"}, "method": {"name": "r²SCAN supercell at one k-point, searched from several starting structures in PBEsol, corrected for its size, and set against HSE06's band edges", "program": "VASP 6.6.1, with our DFT code for the band edges and the permittivity, and pydefect 0.10.1 for the correction"}, "notes": ["Charges from +1 to −1 were calculated, in a supercell of 63 atoms whose images lie 10.9 Å apart. There, at one mean-value k-point, away from Γ, VASP relaxed eight defect structures with PBEsol, and then, with r²SCAN, the best at each charge that the defect held. A relaxation stops, often at its first step in the second functional, once it is predicted to gain under 4 meV more in the first or 8 meV in the second, and that gain is counted. One that runs out of steps may have up to 50 meV left. The size correction (after Kumagai and Oba) uses a static permittivity of 6.4 to 7.6 by axis.", "The remaining notes are on the crystal's structure and ground state.", "The gap in r²SCAN is typically 20 to 30% too narrow, by our tests."], "caution": "Some of these results are doubtful; see the notes after them.", "values": {"host_band_gap_eV": 4.51, "stable_charges": null, "transition_levels": [{"charges": "0/-1", "above_valence_band_eV": null, "below_conduction_band_eV": null}], "formation_energy_with_fermi_level_at_valence_band_top_eV": {"0": null, "-1": 4.2}, "formation_energy_with_fermi_level_in_mid_gap_eV": 1.94, "growth_for_these_energies": {"chemical_potentials_from_elements_at_0_K_eV": {"K": 0.0}, "in_equilibrium_with": ["elemental K", "elemental Mg"]}}, "structure": {"cell": {"a": 4.009, "c": 13.529}, "sites": [["K", "4e", 0, 0, 0.3558], ["Mg", "2a", 0, 0, 0], ["H", "4c", 0, 0.5, 0], ["H", "4e", 0, 0, 0.1479]], "relaxed_in": "r²SCAN", "starting_structure": "a measured one, of the deuterated compound, from the Crystallography Open Database"}, "ground_state": {"method": "r²SCAN", "program": "our DFT code", "energy_above_hull_meV_per_atom": 0, "magnetic_order": "none"}, "notes_on_the_results": {"notes": ["Aligned by the mean electrostatic potential, HSE06's valence-band top lies 0.38 eV below r²SCAN's, and its conduction-band bottom 0.13 eV above r²SCAN's, whose gap is 4.00 eV with the supercell's settings. Unless it is said below, a deep level stays put while those edges move, so its depth changes by that edge's shift.", "The level (0/−1) isn't settled: at a charge of 0, the search for a trapped hole found only one that has at most a quarter of its orbital on any one atom, and whose depth this method can't give. Such a carrier can still be a small polaron that one atom shares with its neighbours. By r²SCAN or r²SCAN+rVV10, with the self-interaction taken out, most that we examined had over two thirds of their orbital on seven atoms. Whatever that state's energy, the charges +1 and −1 cross 1.77 eV above the valence-band top and 2.74 eV below the conduction-band bottom, so the acceptor level is at least that deep.", "At a charge of −1, its 9 nearest H (at first 2.80 to 2.83 Å away) move about 0.1 Å outwards. At a charge of +1, one H atom nearby moves 2.2 Å, into the empty site, and then has 1 H at 0.78 Å, while one other H atom moves 2.2 Å towards the site.", "By these energies the crystal can't form from H₂ at 1000 K and 1 bar (−0.71 eV for H), so the growth that needs the least of that gas is taken, whether or not it is the best.", "These further numbers aren't settled. A state at a charge of 0 isn't counted, since a carrier might trap itself more deeply. If it is counted, then by r²SCAN's own states, at +1, 0 and −1, the metastable (0/−1) lies 0.68 eV above the valence-band top. At a charge of 0 the search for a trapped hole found one that is bound by 1.13 eV, but only 21% of it lies on its leading atom. The distortion that traps the hole costs 2.72 eV, so that its light would peak at 0.66 eV.", "With the Fermi level at the valence-band top, Mg on K's site and a distant vacancy of Mg together cost 2.9 eV less, so there this vacancy may turn into such a pair. Whether a charge more positive than 0 is stable isn't known, since that turns on an energy that this method can't give.", "These numbers aren't settled, and are only for information. The charges that came out stable are +1 and −1. With the Fermi level at the valence-band top, the formation energy came out at 0.65 eV at a charge of +1 and 3.94 eV or less at 0. A bound isn't a run's energy, but that of the next charge with a weakly bound carrier added. Counted from the valence-band top, the runs put the level (+1/−1) at 1.77 eV.", "With the Fermi level less than 0.32 eV below the conduction-band bottom its energy is below zero, so it would form until it had pushed the Fermi level back.", "Only the nearest neighbours are listed, so longer bonds may be left out. HSE06 often makes so wide a gap too narrow, by a few tenths of an eV or, in the widest, by over 2 eV, so levels may lie further from one edge or both than is given, and one just inside the true gap may be missed. The edges' error also passes into the formation energies of charged states, and of those with a shallow or localised carrier."], "on_the_method": {"known_error": "This sort of defect wasn't checked systematically, but donors' levels deeper than 0.1 eV were 0.4 eV from measured ones on average, and anion vacancies' 0.6 eV; formation energies were 0.5 eV off for Schottky and Frenkel pairs, nearly all in halides, and a like calculation of neutral oxygen vacancies was 0.8 eV off."}}, "run_times": {"this_property": ["Our DFT code, r²SCAN single point (7 atoms, 100 k-points): 4 s on 4 vCPUs (AMD EPYC).", "Our DFT code, HSE06 single point with band energies (7 atoms, 75 k-points, bands at 5 k-points): 17 s on 16 vCPUs (AMD EPYC).", "Our DFT code, r²SCAN single point with band energies (7 atoms, 147 k-points, bands at 4 k-points): 4 s on 4 vCPUs (AMD EPYC).", "Our DFT code, r²SCAN DFPT Γ-point phonons, permittivity and Born charges with their ground state (7 atoms, 100 k-points, further k-points of its own for the field's response): 17 s on 4 vCPUs (AMD EPYC).", "pydefect, finite-size charge corrections, 19 runs: 2 to 4 s each on 4 vCPUs, summing to 45 s.", "Its runs, timed or not, include those on the perfect crystal, and any on an element, but not those behind its hull of competing phases."]}}